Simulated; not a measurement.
{"formula": "Ba5(AsO4)3S", "space_group": "P2_1/m", "property": "refractive index and optical absorption", "method": {"name": "r²SCAN by independent particles, moved to HSE06's gap, without excitons, local fields, phonons or spin–orbit coupling", "program": "dft", "known_error": "We have no test on magnets, and in our tests on 54 other crystals with direct gaps over 1.2 eV, it missed the refractive index measured below the gap by 3% on average."}, "notes": ["The onsets share the error of HSE06's gap. We have no test on such magnets, and in our tests on 44 magnetic insulators of 3d metals HSE06 missed the measured gap by 0.7 eV on average.", "Coordinates of k are in the reciprocal axes of the conventional cell.", "The remaining notes are on the crystal's structure and ground state.", "Where the moments lie on non-metals, the gap in r²SCAN can be far narrower than a hybrid functional's.", "r²SCAN can choose the wrong magnetic order, or give one to a crystal that really has none."], "caution": "Some of these results are doubtful; see the notes after them.", "values": {"refractive_index_at_long_wavelengths": 1.82, "electronic_permittivity": 3.31, "refractive_index_at_589_nm": 1.84, "refractive_index_at_589_nm_by_polarisation": {"along b": 1.76, "at 42° from c": 1.82, "at 13° from a": 1.93}, "birefringence_at_long_wavelengths": 0.056, "birefringence_at_589_nm": 0.169, "abbe_number": null, "onset_of_direct_absorption_at_1_per_μm_eV": 1.7, "onset_above_band_gap_eV": 0.25, "onset_of_direct_absorption_at_10_per_μm_eV": 6.49, "direct_absorption_at_589_nm_per_μm": 0.57, "efficiency_of_an_ideal_solar_cell_0.5_μm_thick_by_direct_absorption_percent": 14.7}, "structure": {"cell": {"a": 10.43, "b": 7.821, "c": 10.609, "beta": 119.07}, "sites": [["Ba", "2e", 0.0247, 0.25, 0.2625], ["Ba", "2e", 0.2499, 0.25, 0.9953], ["Ba", "2e", 0.7434, 0.25, 0.7518], ["Ba", "4f", 0.3314, 0.0015, 0.6669], ["As", "2e", 0.4113, 0.25, 0.3744], ["As", "2e", 0.6365, 0.25, 0.0321], ["As", "2e", 0.9629, 0.25, 0.5888], ["O", "2e", 0.1483, 0.25, 0.6664], ["O", "2e", 0.3367, 0.25, 0.485], ["O", "2e", 0.5202, 0.25, 0.8521], ["O", "2e", 0.5408, 0.25, 0.1239], ["O", "2e", 0.5971, 0.25, 0.4696], ["O", "2e", 0.8808, 0.25, 0.4055], ["O", "4f", 0.0985, 0.574, 0.3643], ["O", "4f", 0.2527, 0.5758, 0.9149], ["O", "4f", 0.361, 0.0753, 0.2667], ["S", "2a", 0, 0, 0]], "relaxed_in": "r²SCAN", "starting_structure": "a calculated one from the Materials Project"}, "ground_state": {"method": "r²SCAN", "program": "dft", "energy_above_hull_meV_per_atom": 64, "magnetic_order": "ferromagnetic", "kind_of_order_is_decided_in_this_method": false}, "notes_on_the_results": {"notes": ["Every transition is moved up by 0.89 eV, which makes the least direct gap 1.46 eV, as in HSE06. That is also its band gap, to within 0.02 eV.", "The transition across r²SCAN's least direct gap, at the zone-boundary point k = (0.5, 0, −0.5), is forbidden or nearly so: its Kane energy 2|p|²/m is under 0.01 eV. No transition at that point up to 3.0 eV higher has a mean Kane energy of 1 eV.", "Some polarisation reaches 1 per μm at 1.67 eV, but from 2.26 to 2.60 eV none does, and only at 2.72 eV do they all. The first polarisation lies along b and the last at 58° from a, 90° apart. In between, the strongest absorption falls back to 0.36 per μm, at 2.51 eV.", "Up to 8 eV, the mean ε₂, smoothed by 0.1 eV, has peaks of 0.24 at 1.8 eV and 0.90 at 3.0 eV.", "Light of 589 nm lies above the direct gap, so the index there is the real part of a complex one, which we haven't tested and which can change fast with the wavelength. The mean index rises by 0.0880 from 656 to 486 nm, for an Abbe number of 9.5, which doesn't count, since the crystal absorbs at or near those wavelengths.", "Sunlight (AM1.5G) offers 30.8 mA/cm² above the band gap of 1.45 eV, of which a film 500 nm thick on a mirror, with no reflection at its front, absorbs 14.1. With only the radiative loss of a perfect absorber with that gap, a film's efficiency would be 14.7%. That is as uncertain as the absorption near the edge.", "The shift exceeds the gap that it corrects, so the strength of the absorption near the edge is uncertain. Where that absorption is strong, the index is uncertain too, even at long wavelengths. In a magnet one shift for all transitions is crude, and those within an ion's own shell, which colour many such crystals, are missing. Local fields, which are strong in a molecule or a molecular ion, would lower the index most along its bonds, and can halve the birefringence.", "A weaker band lies below the main absorption, and the onset at 1 per μm may be either's.", "The remaining notes are on the crystal's structure and ground state.", "The crystal's relaxation began in space group P6_3/m with 42 atoms in the primitive cell, and didn't keep that symmetry.", "The magnetic order is undecided, since the lowest states are too close to rank with confidence."]}, "run_times": {"this_property": ["HSE06 single point with band energies (42 atoms, 12 k-points, bands at 5 k-points, spin-polarised): 97 s on 32 vCPUs (AMD EPYC).", "r²SCAN single point with independent-particle optics (42 atoms, 48 k-points, 24-point k-mesh for the optics, 373 bands, k·p interpolation between the k-points, spin-polarised): 2.3 min on 16 vCPUs (AMD EPYC).", "r²SCAN single point with independent-particle optics (42 atoms, 48 k-points, 1 k-point for the optics, 107 empty bands, spin-polarised): 2.5 min on 16 vCPUs (AMD EPYC).", "Together these used 2.1 vCPU-hours."]}}